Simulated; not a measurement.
{"formula": "AgBiCu2F8", "space_group": "I422", "property": "electronic permittivity and Born charges", "method": {"name": "HSE06 perturbation theory, with the ions held, on the structure from r²SCAN, in its magnetic order", "program": "dft", "known_error": "In our tests of HSE06 on 15 magnetic insulators, beside four in which it gave no value or didn't finish, the electronic permittivity was typically 6% from the measured one, and no crystal's mean error was much over 10%, except in two compounds of Eu, whose values were 20 and 51% too high."}, "notes": ["The indices and the reflectance, at normal incidence, hold well below the gap and above the vibrations, and the polarisability is by Clausius and Mossotti's relation. A single permittivity is a mean over directions, and the single index and the reflectance follow from the mean electronic permittivity. The principal indices are listed lowest first, and the birefringence is their spread.", "Tensors have x along a and y in the plane of a and b, and a Born tensor is that of the atom at its site's listed position, with a row for each direction of the field.", "The structure's stability wasn't tested in HSE06.", "The values leave out spin–orbit coupling.", "The remaining notes are on the crystal's structure and ground state.", "With spin–orbit coupling a gap in r²SCAN is usually too narrow, so it needn't be nearer the real one than the gap without.", "r²SCAN can choose the wrong magnetic order, or give one to a crystal that really has none."], "caution": "The crystal's structure or ground state is in some doubt; see the notes after the results.", "structure": {"cell": {"a": 5.546, "c": 10.474}, "sites": [["Ag", "2a", 0, 0, 0], ["Bi", "2b", 0, 0, 0.5], ["Cu", "4d", 0, 0.5, 0.25], ["F", "16k", 0.1623, 0.3146, 0.625]], "relaxed_in": "r²SCAN", "starting_structure": "a calculated one, made by putting other elements into a structure from the Materials Project or the Crystallography Open Database and relaxing it with the learned potential PET-OMat"}, "values": {"electronic_permittivity": 2.78, "refractive_index": 1.67, "principal_refractive_indices": [1.66, 1.66, 1.682], "birefringence": 0.021, "reflectance_below_the_gap": 0.063, "electronic_polarisability_Å3_per_formula_unit": 14.3, "electronic_permittivity_tensor": [[2.76, 0, 0], [0, 2.76, 0], [0, 0, 2.83]], "born_charges_e": [{"site": "Ag", "mean": 1.38, "tensor": [[1.51, 0, 0], [0, 1.51, 0], [0, 0, 1.12]]}, {"site": "Bi", "mean": 4.53, "tensor": [[4.66, 0, 0], [0, 4.66, 0], [0, 0, 4.27]]}, {"site": "Cu", "mean": 2.16, "tensor": [[1.91, 0.56, 0], [0.56, 1.91, 0], [0, 0, 2.65]]}, {"site": "F", "mean": -1.28, "tensor": [[-1.0, -0.17, -0.02], [-0.12, -1.5, -0.67], [0.07, -0.65, -1.34]]}]}, "ground_state": {"method": "r²SCAN", "program": "dft", "energy_above_hull_meV_per_atom": 1, "magnetic_order": "antiferromagnetic"}, "notes_on_the_results": {"notes": ["The remaining notes are on the crystal's structure and ground state.", "Without a U, the gap in r²SCAN of a compound with moments on an open d shell can be several times too narrow."]}, "run_times": {"this_property": ["HSE06 single point (24 atoms, 16 k-points, spin-polarised): 33 s on 16 vCPUs (Intel Xeon).", "HSE06 DFPT permittivity and Born charges with their ground state (24 atoms, 16 k-points, further k-points of its own for the field's response, spin-polarised): 7.3 min on 32 vCPUs (Intel Xeon).", "Together these used 4.1 vCPU-hours."]}}